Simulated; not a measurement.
{"material": "amorphous Al₆₈P₂₆Si₆ oxide", "family": "silicate glasses and oxynitrides", "design": {"base": "Al", "second": "Si", "second_percent": 6, "third": "P", "third_percent": 26, "fourth": null, "fourth_percent": 0, "nitrogen": 0}, "nominal_atomic_percent": {"Al": 24.37, "O": 64.16, "P": 9.32, "Si": 2.15}, "method": "One cell of this glass, which learned potentials quenched from the melt and DFT then relaxed. One cell's values scatter about the glass's. Springs kept the hot anions from pairing. So fast a quench leaves more disorder than a real glass has, and the composition may really crystallise or unmix. VASP then calculated the cells in r²SCAN+rVV10 at one k-point, without spin. A cell counts as relaxed if no force is over 0.15 eV/Å. A learned potential proposes how the ions follow a strain or a field, and directions in which it slides are pinned. That can leave one cell's modulus a fifth too high. The moduli are Voigt's averages, an upper bound. Neighbours are counted within 1.32 times the cation's usual distance to its three nearest anions, and their means are over the cations. The mean bond length averages each kind of bond's median. The formation energy is from the elements' crystals and molecules, whose runs had their own cutoff and k-meshes, with no correction. The electrons' responses are plain r²SCAN's. The spectrum is of independent electrons on a finer mesh, with the empty bands raised by HSE06's shift. Tauc's line is fitted where α is 30,000 to 200,000 per cm, and no gap is given where it ends well below the cells' lowest transitions. The index is at 633 nm, from ε∞ in a finite field, with that spectrum's dispersion.", "check_against_measurements": {"summary": "Against measurements on dense films and bulk glasses of oxides and oxynitrides, this method's mean error, and its root-mean-square error in a change, were: density 1% low and 5% (45 cases); Young's modulus 18% low and 21% (29 cases); index 1% high and 3% (34 cases); dielectric constant κ 3% low and 37% (76 cases); Tauc gap 13% low and 23% (31 cases, and 1 with no value). Over amorphous materials of all sorts, they were 1% high and 2% for 50 bond lengths, and 1% high and 13% for 53 coordination numbers. No formation energy or thermal conductivity was compared.", "properties": {"density": {"bar": "met", "least_change_taken_as_resolved": "12%"}, "Young's modulus": {"bar": "missed, with an error in a change of 21% (23% among films), against a bar of 11% and 64% for predicting no change", "least_change_taken_as_resolved": "26%"}, "refractive index": {"bar": "missed, with an error in a change of 4.1% among films, against a bar of 3.5% and 19% for predicting no change", "least_change_taken_as_resolved": "7%"}, "dielectric constant κ": {"bar": "missed, with an error in a change of 37% (45% among films), against a bar of 15% and 90% for predicting no change", "least_change_taken_as_resolved": "57%"}, "Tauc gap": {"bar": "missed, with an error in a change of 23%, against a bar of 9% and 39% for predicting no change", "least_change_taken_as_resolved": "26%"}, "mean bond length": {"bar": "missed, with an error in a change of 2.7% among films, against a bar of 2% and 22% for predicting no change", "least_change_taken_as_resolved": "4%"}, "mean coordination number": {"bar": "missed, with an error in a change of 13% (15% among films), against a bar of 10% and 69% for predicting no change", "least_change_taken_as_resolved": "17%"}}}, "atoms_in_the_cell": {"Al": 25, "O": 64, "P": 9, "Si": 2}, "density_g_per_cm3": 2.966, "youngs_modulus_gpa": 109.493, "mean_coordination": 4.361, "mean_bond_length_angstrom": 1.73, "formation_energy_ev_per_atom": -2.971, "bulk_modulus_gpa": 80.079, "shear_modulus_gpa": 43.036, "failures": [], "structure_from_the_learned_potential": {"cubic_cell_side_angstrom": 10.44, "positions_angstrom": {"Al": [[7.368, 1.826, 7.666], [0.072, 3.491, 0.988], [9.237, 10.385, 2.229], [1.087, 5.492, 2.986], [3.402, 10.052, 2.874], [4.413, 8.047, 5.493], [6.829, 8.92, 0.973], [7.732, 2.807, 2.59], [3.863, 3.124, 8.979], [6.744, 3.957, 10.076], [0.144, 5.895, 8.148], [1.428, 8.706, 4.093], [0.124, 8.116, 1.772], [7.335, 9.812, 6.355], [4.172, 5.402, 6.555], [2.256, 0.579, 8.282], [6.057, 5.598, 3.819], [1.706, 3.467, 6.889], [9.544, 4.648, 5.566], [0.68, 9.524, 9.944], [4.625, 0.452, 7.014], [3.168, 8.163, 8.044], [7.469, 8.275, 3.909], [1.777, 6.264, 0.14], [8.558, 5.415, 2.787]], "O": [[6.571, 2.844, 1.152], [7.323, 4.343, 3.524], [5.138, 4.021, 9.57], [7.75, 9.286, 2.482], [5.158, 6.505, 5.024], [8.067, 0.896, 5.74], [1.777, 9.265, 8.452], [1.225, 7.22, 2.99], [10.01, 5.331, 3.976], [5.749, 5.466, 7.302], [6.41, 0.331, 7.492], [1.055, 7.878, 0.274], [0.318, 4.569, 6.912], [0.093, 0.765, 5.593], [9.896, 6.903, 6.911], [4.727, 4.862, 2.904], [2.566, 0.459, 6.515], [2.342, 4.34, 3.384], [0.962, 5.041, 1.213], [9.137, 3.827, 1.985], [2.753, 2.839, 10.373], [8.86, 9.121, 6.942], [7.219, 2.135, 9.41], [6.598, 3.166, 6.846], [4.336, 9.137, 6.992], [9.33, 2.967, 5.181], [6.348, 0.009, 0.321], [5.428, 7.9, 1.245], [1.788, 2.657, 5.361], [7.776, 7.843, 10.329], [2.04, 0.258, 3.929], [3.356, 6.498, 0.894], [3.334, 6.944, 6.746], [3.224, 8.946, 1.494], [7.252, 6.715, 3.188], [1.155, 2.102, 8.035], [9.284, 6.725, 1.555], [4.946, 1.328, 5.508], [0.695, 8.614, 5.707], [3.259, 1.028, 1.684], [7.976, 5.164, 6.191], [8.396, 1.306, 1.348], [4.991, 0.174, 3.314], [6.624, 1.926, 3.712], [1.004, 2.091, 1.518], [9.113, 2.208, 7.663], [10.098, 2.99, 9.79], [1.679, 6.052, 8.88], [1.886, 0.538, 10.15], [8.933, 7.897, 4.822], [9.184, 1.239, 3.535], [3.988, 8.161, 9.626], [9.485, 6.152, 9.553], [4.141, 2.527, 3.496], [9.873, 9.534, 0.781], [3.898, 1.383, 8.382], [7.51, 5.396, 0.565], [6.405, 8.911, 5.178], [4.012, 4.235, 5.23], [7.668, 4.575, 8.602], [10.091, 0.448, 9.07], [3.189, 4.068, 7.591], [3.27, 8.633, 4.218], [0.036, 9.325, 3.089]], "P": [[3.994, 7.88, 0.703], [5.241, 1.48, 4.036], [9.725, 8.171, 6.096], [9.292, 1.478, 5.028], [3.78, 4.044, 3.752], [10.153, 1.911, 8.709], [2.272, 1.647, 0.765], [8.471, 6.528, 0.175], [6.992, 4.608, 7.243]], "Si": [[7.07, 1.419, 0.417], [1.719, 1.062, 5.286]]}}, "structure_relaxed_by_dft": {"cubic_cell_side_angstrom": 10.442, "positions_angstrom": {"Al": [[7.377, 1.828, 7.652], [0.068, 3.484, 0.996], [9.24, 10.379, 2.225], [1.085, 5.488, 2.996], [3.397, 10.05, 2.872], [4.424, 8.053, 5.482], [6.818, 8.919, 0.987], [7.729, 2.808, 2.591], [3.86, 3.13, 8.984], [6.738, 3.971, 10.088], [0.111, 5.864, 8.162], [1.426, 8.704, 4.093], [0.135, 8.114, 1.763], [7.33, 9.814, 6.364], [4.178, 5.403, 6.564], [2.253, 0.588, 8.283], [6.056, 5.607, 3.804], [1.703, 3.479, 6.894], [9.536, 4.634, 5.553], [0.689, 9.518, 9.938], [4.622, 0.473, 7.004], [3.205, 8.201, 8.028], [7.483, 8.268, 3.916], [1.77, 6.233, 0.14], [8.554, 5.414, 2.781]], "O": [[6.58, 2.846, 1.146], [7.319, 4.346, 3.533], [5.135, 4.022, 9.576], [7.753, 9.282, 2.486], [5.163, 6.514, 5.012], [8.064, 0.903, 5.757], [1.8, 9.272, 8.45], [1.229, 7.217, 2.99], [10.009, 5.329, 3.975], [5.762, 5.479, 7.295], [6.403, 0.342, 7.493], [1.056, 7.858, 0.251], [0.301, 4.562, 6.896], [0.087, 0.777, 5.59], [9.921, 6.93, 6.95], [4.734, 4.856, 2.895], [2.568, 0.468, 6.512], [2.352, 4.353, 3.4], [0.958, 5.03, 1.233], [9.135, 3.82, 1.991], [2.758, 2.829, 10.378], [8.867, 9.139, 6.937], [7.223, 2.131, 9.4], [6.613, 3.178, 6.843], [4.352, 9.157, 6.972], [9.315, 2.962, 5.161], [6.341, 0.009, 0.333], [5.414, 7.9, 1.248], [1.79, 2.665, 5.367], [7.753, 7.841, 10.344], [2.038, 0.261, 3.925], [3.351, 6.501, 0.882], [3.345, 6.95, 6.762], [3.216, 8.944, 1.491], [7.26, 6.72, 3.176], [1.157, 2.114, 8.04], [9.286, 6.727, 1.553], [4.957, 1.343, 5.505], [0.693, 8.62, 5.707], [3.259, 1.026, 1.685], [7.995, 5.174, 6.212], [8.403, 1.301, 1.342], [4.983, 0.179, 3.319], [6.618, 1.931, 3.705], [1.005, 2.084, 1.515], [9.12, 2.218, 7.665], [10.1, 2.988, 9.796], [1.64, 5.916, 8.91], [1.89, 0.533, 10.155], [8.936, 7.882, 4.839], [9.164, 1.215, 3.538], [3.993, 8.166, 9.624], [9.457, 6.171, 9.549], [4.136, 2.53, 3.502], [9.889, 9.535, 0.777], [3.893, 1.394, 8.379], [7.515, 5.394, 0.576], [6.414, 8.913, 5.177], [4.035, 4.241, 5.231], [7.661, 4.581, 8.614], [10.102, 0.454, 9.07], [3.202, 4.064, 7.581], [3.268, 8.638, 4.217], [0.043, 9.327, 3.085]], "P": [[3.986, 7.882, 0.697], [5.238, 1.485, 4.031], [9.73, 8.172, 6.108], [9.281, 1.476, 5.024], [3.79, 4.05, 3.757], [10.156, 1.915, 8.711], [2.274, 1.64, 0.765], [8.464, 6.535, 0.182], [7.0, 4.618, 7.249]], "Si": [[7.075, 1.419, 0.407], [1.715, 1.067, 5.281]]}}, "run_times": ["melt and quench on the learned potential PET-MAD-S 1.6 (with VASP's single points, to correct its pressure), 6 runs (100 to 103 atoms): 4,596 to 6,628 s each on 4 vCPUs (AMD EPYC).", "r²SCAN+rVV10 relaxation in VASP, 6 runs (100 to 103 atoms): 215 to 692 s each on 16 vCPUs (AMD EPYC).", "r²SCAN response to a field in VASP, 4 runs (100 to 101 atoms): 647 to 1,241 s each on 16 vCPUs (AMD EPYC).", "r²SCAN response to a field in VASP (again, by damped steps, as the Born charges had missed their sum rule) (100 atoms): 1,807 s on 16 vCPUs (AMD EPYC).", "r²SCAN+rVV10 force constants in VASP, 4 runs (100 to 101 atoms): 383 to 622 s each on 16 vCPUs (AMD EPYC).", "r²SCAN+rVV10 elastic constants in VASP, 6 runs (100 to 103 atoms): 695 to 1,130 s each on 16 vCPUs (AMD EPYC).", "HSE06 levels in VASP, 4 runs (100 to 101 atoms): 101 to 162 s each on 16 vCPUs (AMD EPYC, Intel Xeon).", "r²SCAN optical spectrum in VASP, 4 runs (100 to 101 atoms): 386 to 721 s each on 16 vCPUs (AMD EPYC)."]}